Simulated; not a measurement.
{"formula": "CsNpPuCl6", "space_group": "P-31c", "property": "relaxed structure and formation energy", "method": {"name": "r²SCAN+U (U = 1 eV on Np and 1 eV on Pu)", "program": "dft", "known_error": "On 18 oxides and halides of Np and Pu in our tests, each left out of the fit of its elements' energies, it missed measured formation enthalpies by 0.04 eV per atom on average, but, partly against estimated enthalpies, it put some halides 0.05 to 0.27 too low."}, "notes": ["A learned potential took the relaxation's first steps, and DFT finished it. No distortion of lower symmetry was looked for, except any that an order of spins or orbitals brings, so the crystal may be unstable against one.", "The values with spin–orbit coupling rest on a further run, with no atom moved and the spins started along c. All the others leave it out.", "The hull is built from a list of measured and predicted phases of these elements, in the same method. Most of those were relaxed by a learned potential and then loosely by DFT, which in a few left the potential's cell as it was.", "The energies of the metals with a U, and of O₂, F₂ and Cl₂, each have a shift that is fitted to measured formation enthalpies.", "In our tests on halides, partly against estimated enthalpies, the method favoured trivalent Np too much, by up to 0.25 eV per atom, which bears on the energy above the hull.", "The density takes Pu's mass number as 244.", "The formation energy is relative to bcc Cs, Np's fitted energy, Pu's fitted energy and Cl₂'s fitted energy.", "Our list of phases has no other structure of this formula, so none was compared.", "The moments on neptunium and plutonium are the spins alone, without the orbital moment, which opposes the spin and is usually as large or larger. The real moments on neptunium and plutonium, and their order, may be quite different, or they may vanish. With five 5f electrons plutonium's real moment is about 1 μB at most, and with six it is zero, so a larger spin here doesn't mean a larger real moment.", "Neptunium and plutonium have no stable isotopes, so this crystal is radioactive.", "The formation energy isn't corrected for spin–orbit coupling.", "In our tests on NpO₂ and PuO₂, the gap in r²SCAN+U was 0.9 to 1.4 eV too narrow (against the measured gaps in McCleskey et al., J. Appl. Phys. 113, 013515, 2013).", "With spin–orbit coupling a gap in r²SCAN+U is usually too narrow, so it needn't be nearer the real one than the gap without.", "r²SCAN+U can choose the wrong magnetic order, or give one to a crystal that really has none."], "caution": "Some of these results are doubtful; see the notes after them.", "structure": {"cell": {"a": 7.407, "c": 14.879}, "sites": [["Cs", "2b", 0, 0, 0], ["Np", "2c", "1/3", "2/3", 0.25], ["Pu", "2d", "2/3", "1/3", 0.25], ["Cl", "12i", 0.0095, 0.3835, 0.1427]], "relaxed_in": "r²SCAN+U (U = 1 eV on Np and 1 eV on Pu)", "before_relaxation": {"source": "a calculated one from the Alexandria database", "space_group": "P-31c", "cell": {"a": 7.318, "c": 15.255}, "sites": [["Cs", "2b", 0, 0, 0], ["Np", "2c", "1/3", "2/3", 0.25], ["Pu", "2d", "2/3", "1/3", 0.25], ["Cl", "12i", 0.0032, 0.3796, 0.1464]]}}, "values": {"formation_energy_eV_per_atom": -2.344, "energy_above_hull_meV_per_atom": 44, "band_gap_eV": 0.67, "gap_is_direct": true, "least_direct_gap_eV": 0.67, "density_g_per_cm3": 3.88, "volume_Å3_per_atom": 39.27, "magnetic_order": "ferromagnetic", "kind_of_order_is_decided_in_this_method": false, "net_moment_μB_per_formula_unit": 10.0, "band_gap_with_spin_orbit_eV": 0.51, "dimensions_of_bonding": 3, "is_polar": false, "nearest_neighbours_Å": {"Np–Cl": 2.77, "Pu–Cl": 2.86, "Cs–Cl": 3.52}, "neighbours": {"Cs": "6 Cl at 3.52 Å [CsCl₆ octahedron]", "Np": "6 Cl at 2.77 Å [NpCl₆ octahedron, angles 83 to 98°]", "Pu": "6 Cl at 2.86 Å [PuCl₆ octahedron, angles 80 to 98°]", "Cl": "1 Np at 2.77 Å, 1 Pu at 2.86 Å and 1 Cs at 3.52 Å"}, "lowest_mixture_of_other_formulas": [{"formula": "Cs2NpCl5", "space_group": "Pnma", "share_of_atoms": 0.444, "formation_energy_eV_per_atom": -2.408, "structure_is_by_analogy": true}, {"formula": "Pu2Cl5", "space_group": "C2/c", "share_of_atoms": 0.389, "formation_energy_eV_per_atom": -2.451, "structure_is_from": "OQMD"}, {"formula": "NpCl3", "space_group": "P6_3/m", "share_of_atoms": 0.148, "formation_energy_eV_per_atom": -2.461, "structure_is_from": "the Materials Project"}, {"formula": "Np", "share_of_atoms": 0.018}], "energy_above_that_mixture_meV_per_atom": 44}, "notes_on_the_results": {"notes": ["Through its 6 Cl, Np shares edges with 3 Pu. Through its 6 Cl, Pu shares edges with 3 Np. That count leaves out Cs.", "The lowest calculated mixture of competing phases rests on the fitted energy of Np, with which that metal's compounds can be off by 1 eV for each of its atoms. Alloys and other metal-rich compounds of Np are left out in r²SCAN+U, and one of them might lower the mixture.", "The magnetic order is undecided, since the lowest states are too close to rank with confidence.", "Occupations of the f shells' natural orbitals, out of 1 for each spin, with U = 1 eV on Np and 1 eV on Pu: Np, majority 1.00 × 4, 0.06 × 2, 0.02 and minority 0.03 × 3, 0.01 × 3, 0.00; Pu, majority 0.99 × 3, 0.98, 0.94 × 2, 0.03 and minority 0.02 × 3, 0.01 × 3, 0.00. These 5f orbitals are found without spin–orbit coupling, which would mix them, so the real states are combinations of them.", "The electrons with a U may settle in several states, and this is the lowest that a search found in this cell.", "The band gap is direct, at M. Both edges of the gap belong to the majority spin.", "Spin–orbit coupling changes the gap by at most a third, and on average narrows the direct gaps by under a third of the least one, so the bands are taken not to be inverted by it."]}, "run_times": {"relaxation_and_ground_state": ["The learned potential PET-OMat, first guess at the structure, which DFT may not use (18 atoms): 11 s on 4 vCPUs (AMD EPYC).", "r²SCAN+U single point, 9 runs (18 atoms, spin-polarised): from 18 s (12 k-points, light settings) to 2.5 min (32 k-points) on 4 vCPUs (AMD EPYC), summing to 7.3 min.", "r²SCAN+U single point, 9 runs (spin-polarised): from 16 s to 90 s (both of those: 36 atoms, 16 k-points, light settings) on 16 vCPUs, summing to 6.5 min.", "r²SCAN+U search for the lowest filling of the orbitals, 2 runs (18 atoms, 4 k-points, spin-polarised, light settings): 17 to 33 s each on 4 vCPUs (AMD EPYC).", "r²SCAN+U relaxation, 3 runs (18 atoms, spin-polarised): from 47 s to 2.8 min (both of those: 75 k-points, 2 steps) on 16 vCPUs, summing to 5.7 min.", "r²SCAN+U single point with band energies, 3 runs (18 atoms, spin-polarised): from 29 s (32 k-points, bands at 9 k-points) to 78 s (75 k-points, bands at 37 k-points) on 16 vCPUs, summing to 2.3 min.", "r²SCAN+U+SOC single point with band energies, 2 runs (18 atoms, 32 k-points): 4.3 min (bands at 9 k-points) and 11 min (with a search for the band edges over many further k-points) on 16 vCPUs (AMD EPYC).", "Together these used 8.5 vCPU-hours."]}}